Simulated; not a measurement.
{"formula": "CdSiAsP", "space_group": "I2_12_12_1", "property": "point defect", "of": {"defect": "Ce on Cd's site"}, "method": {"name": "HSE06 supercell at one k-point, with the atoms held where r²SCAN left them after a search in PBEsol, and corrected for its size", "program": "VASP 6.6.1, with our DFT code for the band gap and the permittivities, and pydefect 0.10.1 for the correction", "known_error": "Levels of a 4f shell weren't checked against measurement, but in r²SCAN Eu's lay 1.1 and 2.9 eV nearer the valence band, in two crystals, than an empirical model of spectra puts them."}, "notes": ["Charges from +2 to −4 were calculated, in a supercell of 48 atoms whose images lie 10.7 Å apart. There, at one mean-value k-point, away from Γ, VASP relaxed 28 defect structures with PBEsol, and then, with r²SCAN, the best at each charge that the defect held. A relaxation stops, often at its first step in the second functional, once it is predicted to gain under 4 meV more in the first or 8 meV in the second, and that gain is counted. One that runs out of steps may have up to 50 meV left. The size correction (after Kumagai and Oba) uses a static permittivity of 12.6 to 13.2 by axis.", "Only the nearest neighbours are listed, so longer bonds may be left out.", "The remaining notes are on the crystal's structure and ground state.", "The gap in r²SCAN is typically 20 to 30% too narrow, by our tests."], "caution": "Some of these results are doubtful; see the notes after them.", "structure": {"cell": {"a": 5.766, "b": 5.846, "c": 10.705}, "sites": [["Cd", "4c", 0, 0.25, 0.1173], ["Si", "4c", 0, 0.25, 0.6208], ["As", "4a", 0.2884, 0, 0.25], ["P", "4b", 0.25, 0.5485, 0]], "relaxed_in": "r²SCAN", "starting_structure": "a calculated one, made by putting other elements into a structure from the Materials Project or the Crystallography Open Database and relaxing it with the learned potential PET-OMat"}, "values": {"host_band_gap_eV": 1.85, "stable_charges": null, "transition_levels": [{"charges": "+1/-1", "above_valence_band_eV": null, "below_conduction_band_eV": null}]}, "ground_state": {"method": "r²SCAN", "program": "our DFT code", "energy_above_hull_meV_per_atom": 6, "magnetic_order": "none"}, "notes_on_the_results": {"notes": ["VASP then ran HSE06 on five of the defect's structures and on the perfect cell, with the atoms held. Those are the states that were stable in r²SCAN or might become so, and the hybrid hasn't tested any other charge. The valence-band top is the perfect cell's highest level, moved by r²SCAN's step from its k-point to the true top, and the gap of 1.8 eV is HSE06's by our DFT code.", "As the Fermi level rises through the gap, the defect's charge seems to go from +1 to −1. (+1/−1) isn't settled: at a charge of 0, a further electron may well be held like the one before it, but this method can't show by how much. Whatever that state's energy, the charges +1 and −1 cross 1.64 eV above the valence-band top and 0.21 eV below the conduction-band bottom, so the donor level is at least that deep. The charge of −1 may not be stable at all, since the state at a charge of 0 may lie lower.", "Counting from the valence-band top, the study from r²SCAN's energies, in the same gap, has (+1/−1) unsettled at 1.61 eV. Not all of that study's levels are settled.", "At a charge of +1, with one unpaired electron and 98% of the atoms' spin on one Ce, it has 2 P at 2.77 Å, 3 As at 2.85 to 3.48 Å and 1 Si at 3.35 Å, where Cd had 2 P at 2.59 Å and 2 As at 2.63 Å, and lies 0.8 Å off the site. At a charge of −1, with one unpaired electron and 98% of the atoms' spin on one Ce, it has 2 P at 2.72 to 2.86 Å, 1 Si at 2.89 Å and 4 As at 3.04 to 3.42 Å, where Cd had 2 P at 2.59 Å and 2 As at 2.63 Å, and lies 1.1 Å off the site, and one P atom has moved 0.9 Å away from the defect's site.", "At a charge of −4 at least one starting structure didn't settle, or rearranged the whole cell, and is left out. Where Ce has a partly filled d or f shell, its levels are less sure, since its structures and spins are r²SCAN's, and a hybrid too can misplace such a shell. Spin–orbit coupling is left out, though it is strong in the f shell of Ce.", "These further numbers aren't settled. By HSE06's own states, at +2, +1, 0, −1 and −2, (+1/0) lies 0.70 eV inside the conduction band."]}, "run_times": {"this_property": ["Our DFT code, r²SCAN single point (8 atoms, 72 k-points): 8 s on 4 vCPUs (AMD EPYC).", "Our DFT code, HSE06 single point with band energies (8 atoms, 75 k-points, bands at 5 k-points): 75 s on 16 vCPUs (AMD EPYC).", "Our DFT code, r²SCAN single point with band energies (8 atoms, 5×5×5 k-mesh, bands at 4 k-points): 13 s on 4 vCPUs (AMD EPYC).", "Our DFT code, r²SCAN DFPT Γ-point phonons, permittivity and Born charges with their ground state (8 atoms, 128 k-points, further k-points of its own for the field's response): 43 s on 16 vCPUs (AMD EPYC).", "pydefect, finite-size charge corrections, 32 runs: 2 to 4 s each on 4 vCPUs, summing to 77 s.", "Its runs, timed or not, include those on the perfect crystal, and the semilocal search for the defect's structures."]}}